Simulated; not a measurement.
{"material": "amorphous Hf₇₉Mg₁₆La₅ oxide", "nominal_atomic_percent": {"Hf": 28.06, "La": 1.78, "Mg": 5.68, "O": 64.48}, "how_its_cells_were_made": "The learned potential PET-MAD-S 1.6 cooled 6 melts of about 100 atoms (starting temperature 4200 to 4500 K) at 93 to 280 K/ps, with its pressure corrected to DFT's, to 45% of their starting temperature, and then to 300 K in a few ps. VASP, in r²SCAN+rVV10 without spin, then relaxed each glass's atoms and volume at 0 K. Springs kept the hot anions from pairing. So fast a quench leaves more disorder than a real glass has, and the composition may really crystallise or unmix.", "cells": 6, "density": {"method": "The volume that VASP's r²SCAN+rVV10 gave after the learned potential's quench.", "known_error": "It was 4% from the measured density (root mean square) in 45 oxide glasses and dense films.", "g_per_cm3": 8.6}, "thermal_conductivity": {"method": "Calculated by the harmonic theory of Allen and Feldman, in r²SCAN+rVV10 without spin, by our plane-wave PAW DFT code. That relaxed each cell's atoms again at its volume, to 0.003 eV/Å, and found its force constants by perturbation theory, at 500 eV and Γ. They were interpolated to 4×4×4 wavevectors, with the long-ranged forces of the Born charges. A mode's diffusivity sums its couplings to the others by the heat flux, and we gave that sum's delta function a Gaussian's standard deviation of 1.1 meV, which is four spacings of the lower half of the modes. The modes have Bose–Einstein statistics, and the structure is frozen at every temperature. Anharmonicity, the long free paths of sound waves, any electrons' heat and a film's interfaces are left out.", "known_error": "It usually reads low, and it failed its check on films. For about 55 bulk oxide glasses at room temperature, it gave a median 0.8 of the measured value, and 0.65 to 1.1 for eight in ten. About a quarter of those were measured as diffusivities, which we multiplied by our own heat capacities. For 19 oxide and nitride films the median was 0.8 too, but that range was 0.5 to 1.6, and it predicted the changes between one laboratory's films no better than assuming none. In–Zn and In–Ga–Zn oxides read 0.45 to 0.75, and no oxide of Hf or Zr could be checked. Other temperatures are nearly unchecked, and the cold values can be much lower still, as Si₃N₄'s was at 100 K.", "numerical_tests": "In tests on three to fourteen oxide cells each, other k-points, a higher cutoff or HSE06 moved the value at 300 K by under 2%. Twice the atoms moved Al₂O₃'s by 2%, and SiO₂'s by −1 ± 8%. VASP's force constants, with our own sum, agreed within 3% in two cells.", "cautions": ["Some of these results are doubtful; see the notes after them."], "at_300_k_w_per_m_k": 0.829, "its_standard_error_over_the_cells": 0.01, "by_cell_at_300_k_w_per_m_k": {"1": 0.805, "2": 0.883, "3": 0.806, "4": 0.82, "5": 0.857, "6": 0.801}, "thermal_diffusivity_at_300_k_mm2_per_s": 0.326, "by_temperature_w_per_m_k": {"100 K": 0.401, "150 K": 0.558, "200 K": 0.679, "250 K": 0.766, "300 K": 0.829, "400 K": 0.907, "500 K": 0.95, "600 K": 0.975}, "notes_on_the_results": {"cautions": ["In cell 4, some interpolated modes away from Γ are imaginary, and are left out."]}}, "minimum_thermal_conductivity": {"method": "Cahill and Pohl's formula, for comparison, with the speeds of sound from Voigt's averages of VASP's r²SCAN+rVV10 elastic constants. For those a learned potential proposed how the ions follow a strain.", "known_error": "For about 75 oxides and nitrides, the value at 300 K was a median 1.0 times the measured one, and 0.7 to 1.6 for eight in ten. Such cells' Young's moduli average about a fifth under the measured ones, so the speeds are probably a tenth low.", "longitudinal_and_transverse_speeds_km_per_s": [4.83, 2.51], "at_300_k_w_per_m_k": 0.92, "at_high_temperature_w_per_m_k": 1.0}, "thermodynamics": {"method": "Our harmonic sums over the same r²SCAN+rVV10 modes of our DFT code, at constant volume.", "known_error": "They weren't checked against measurements. They leave out anharmonicity, expansion, the glass transition and the configurational entropy.", "heat_capacity_j_per_g_k": {"100 K": 0.124, "150 K": 0.186, "200 K": 0.234, "250 K": 0.27, "300 K": 0.296, "400 K": 0.329, "500 K": 0.348, "600 K": 0.359}, "vibrational_entropy_at_300_k_j_per_k_and_mole_of_atoms": 20.4, "zero_point_energy_mev_per_atom": 66.8}, "vibrations": {"method": "Our sums over the same harmonic r²SCAN+rVV10 modes and Allen–Feldman diffusivities of our DFT code, with the cells pooled. A participation ratio is 1 where all atoms share a mode's energy equally.", "known_error": "They weren't checked against measurements. In four cells of various glasses, VASP's wavenumbers agreed within about 5 cm⁻¹ (root mean square). So small a cell describes the lowest band poorly, and overstates a localised mode's participation ratio.", "columns": ["per cent of the modes", "their mean diffusivity in mm²/s", "per cent of the conductivity at 300 K", "their mean participation ratio at Γ", "per cent of the infrared intensity at Γ, by the Born charges of every cell"], "by_wavenumber_per_cm": {"0 to 50": [1.8, 0.781, 5.5, 0.17, 0.1], "50 to 100": [8.4, 0.452, 15.1, 0.23, 1.0], "100 to 150": [10.1, 0.372, 14.6, 0.26, 1.7], "150 to 200": [9.0, 0.317, 10.8, 0.32, 3.5], "200 to 250": [7.9, 0.247, 7.1, 0.35, 6.4], "250 to 300": [7.1, 0.27, 6.7, 0.34, 13.3], "300 to 350": [7.4, 0.297, 7.2, 0.34, 14.0], "350 to 400": [7.2, 0.304, 6.8, 0.35, 13.7], "400 to 450": [7.1, 0.319, 6.5, 0.34, 12.0], "450 to 500": [7.2, 0.298, 5.7, 0.33, 10.8], "500 to 550": [6.5, 0.276, 4.3, 0.3, 7.9], "550 to 600": [5.5, 0.28, 3.5, 0.28, 5.9], "600 to 650": [4.1, 0.278, 2.3, 0.25, 3.5], "650 to 700": [3.4, 0.278, 1.7, 0.24, 2.4], "700 to 750": [3.3, 0.255, 1.3, 0.22, 1.8], "750 to 800": [2.9, 0.16, 0.7, 0.14, 1.2], "800 to 850": [1.2, 0.069, 0.1, 0.06, 0.6], "850 to 900": [0.2, 0.038, 0.0, 0.04, 0.2]}}, "dielectric_response": {"method": "Perturbation theory in r²SCAN+rVV10 by our DFT code, on a shifted 2×2×2 mesh, with the ions' part from the harmonic modes at Γ. One soft mode can dominate that part in a cell, so these are medians over every cell.", "known_error": "These weren't themselves checked against measurements. In 356 oxide cells both constants were a median 2% above those of a method in VASP, whose static constant erred by about 25% against measured oxides. That one was 1.6 to 1.8 times too high for five of nine films with much La or Zr, and only 0.4 to 0.6 of the four highest measured constants, those of Nb₂O₅, SrTa₂O₆, LaLuO₃ and a bismuth borate.", "electronic_dielectric_constant": 4.14, "static_dielectric_constant": 20.8, "mean_born_charges_e": {"Hf": 4.9, "La": 4.25, "Mg": 2.2, "O": -2.44}}, "notes_on_the_results": {"remarks": ["1 of the 6 melts showed Bragg peaks at first, and ended amorphous only when cooled again, faster."]}, "run_times": ["r²SCAN+rVV10 relaxation, perturbation theory with a field and Allen–Feldman sums in our DFT code, 6 runs (99 to 101 atoms): 705 to 834 s each on 16 vCPUs (AMD EPYC)."]}